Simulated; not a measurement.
{"formula": "AuAs2", "space_group": "C2/c", "property": "electric field gradients and quadrupole couplings", "method": {"name": "r²SCAN", "program": "dft", "known_error": "These runs use's own PAW data, which differ from the ground state's."}, "notes": ["The gradients are for atoms at rest. Vzz is the tensor's principal value of largest size. A coupling is the size of eQVzz/h, for the isotope's tabulated quadrupole moment Q (Stone, IAEA, INDC(NDS)-0833, 2021).", "Spin–orbit coupling is left out, which can move the gradients at and beside Au. In our tests it moved some heavy elements' by next to nothing, and Bi's in Bi₂Se₃ by over half."], "caution": "Some of these results are doubtful; see the notes after them.", "values": {"sites": {"Au": {"Vzz_1e21_V_per_m2": 33.7, "asymmetry": 0.15, "Vzz_axis": "at 86° to its shortest bond (to As)", "isotope": "197Au", "quadrupole_coupling_size_MHz": 446, "highest_NQR_line_MHz": 224}, "As": {"Vzz_1e21_V_per_m2": -8.02, "asymmetry": 0.69, "isotope": "75As", "quadrupole_coupling_size_MHz": 60.3, "highest_NQR_line_MHz": 32.5}}}, "structure": {"cell": {"a": 7.294, "b": 6.533, "c": 6.556, "beta": 122.91}, "sites": [["Au", "4c", 0.25, 0.25, 0], ["As", "8f", 0.1979, 0.1185, 0.3389]], "relaxed_in": "r²SCAN", "starting_structure": "a calculated one, made by putting other elements into a structure from the Materials Project or the Crystallography Open Database and relaxing it with the learned potential PET-OMat"}, "ground_state": {"method": "r²SCAN", "program": "dft", "energy_above_hull_meV_per_atom": 5, "magnetic_order": "none"}, "notes_on_the_results": {"notes": ["Among the atoms of Au, Vzz lies along 2 different directions.", "By Löwdin's projections in the DFT code, Au's d orbitals hold 9.60 electrons, and dxy + dx²−y² − (dxz + dyz)/2 − dz² is −0.19, with z along the axis of Vzz. These counts move charge from anions to cations, so they compare only between sites with like neighbours, and to about 0.03 electron. A positive imbalance makes Vzz more positive, but uneven p orbitals, which aren't counted, often outweigh it.", "The gradient at Au is less sure than the known error says. Those of linear gold(I) were 11 to 38% too small, and those of square-planar gold(III) up to 1.9 mm/s off, most of all where the measured one is near zero.", "At As, a coarser mesh of k-points may change the gradient by up to a quarter, or by 0.04 × 10²¹ V/m² where it is small."]}, "run_times": {"this_property": ["r²SCAN single point with electric field gradients (6 atoms, 3,072 k-points): 28 s on 16 vCPUs (Intel Xeon).", "r²SCAN single point with electric field gradients on a coarser k-mesh as a check (6 atoms, 1,440 k-points): 1.9 min on 4 vCPUs (Intel Xeon).", "r²SCAN single point (6 atoms, 704 k-points): 37 s on 4 vCPUs (AMD EPYC).", "Together these used 18 vCPU-minutes."]}}